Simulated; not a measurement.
{"formula": "C8H2Ni2O6", "space_group": "R-3", "property": "orbital make-up of the electronic states", "method": {"name": "r²SCAN+rVV10, with Löwdin's projections of the states", "program": "our DFT code", "known_error": "In our tests on 61 crystals, our DFT code and VASP agreed within 0.05 eV on a centre and 1 point on a share nine times in ten, but another choice of orbitals often changes a share by 10 to 60% of itself, and typically moves a centre by 0.1 eV, or by 0.3 for an early metal's d and 0.7 for a metal's p."}, "notes": ["Our DFT code projects the states on free atoms' orbitals, made orthogonal by Löwdin's method, and our own script averages over energy, so counts and shares are approximate.", "A shell's centre is the mean energy of the middle 80% of its filled states, over all its element's atoms, and its marks are the means around their 10% and 90% points. Its count includes its share of the bonds, so a formally empty shell has one too.", "Energies are from the valence-band top, and states are counted down to −12 eV. A shell may have gaps between its marks, so its centre is a mean and needn't be a level. Weight in a distant band can pull a mark far out, and the centre too.", "The shares of the highest filled and the lowest empty state are means over any states that are degenerate with them. Those within 0.3 eV can differ, since a flatter band nearby can outweigh that state.", "The rest of the states lies in shells that aren't named, such as most elements' outer s, or in no orbital, as between the atoms. Most metals' empty p shells aren't projected on, so their neighbours' counts and shares take in part of that weight.", "The remaining notes are on the crystal's structure and ground state.", "Without a U, the gap in r²SCAN+rVV10 of a compound with moments on an open d shell can be several times too narrow.", "r²SCAN+rVV10 can choose the wrong magnetic order, or give one to a crystal that really has none."], "caution": "Some of these results are doubtful; see the notes after them.", "structure": {"cell": {"a": 25.663, "c": 6.705}, "sites": [["Ni", "18f", 0.0183, 0.3052, 0.1863], ["H", "18f", 0.0306, 0.526, 0.1504], ["C", "18f", 0.0044, 0.4584, 0.3753], ["C", "18f", 0.0118, 0.4188, 0.2325], ["C", "18f", 0.0133, 0.5574, 0.422], ["C", "18f", 0.017, 0.5146, 0.3043], ["O", "18f", -0.0002, 0.3665, 0.2935], ["O", "18f", 0.0275, 0.6102, 0.3366], ["O", "18f", 0.0292, 0.4357, 0.0572]], "relaxed_in": "r²SCAN+rVV10", "starting_structure": "a measured one from the Crystallography Open Database"}, "values": {"filled_shells": {"Ni 3d": {"electrons_per_atom": 8.2, "centre_eV": -2.4, "lower_mark_eV": -5.2, "upper_mark_eV": -1.1}, "H 1s": {"electrons_per_atom": 0.7, "centre_eV": -6.21, "lower_mark_eV": -10.4, "upper_mark_eV": -4.1}, "C 2p": {"electrons_per_atom": 2.3, "centre_eV": -5.66, "lower_mark_eV": -9.6, "upper_mark_eV": -1.4}, "O 2p": {"electrons_per_atom": 4.8, "centre_eV": -4.99, "lower_mark_eV": -9.1, "upper_mark_eV": -1.6}}, "shares_within_0.3_eV_of_the_valence_band_top_percent": {"C 2p": 47, "O 2p": 37, "Ni 3d": 14, "the rest": 3}, "shares_within_0.3_eV_of_the_conduction_band_bottom_percent": {"Ni 3d": 78, "O 2p": 9, "C 2p": 5, "the rest": 8}, "shares_of_the_highest_filled_state_percent": {"C 2p": 45, "O 2p": 37, "Ni 3d": 15, "the rest": 3}, "shares_of_the_lowest_empty_state_percent": {"Ni 3d": 71, "O 2p": 13, "C 2p": 9, "the rest": 8}}, "ground_state": {"method": "r²SCAN+rVV10", "program": "our DFT code", "energy_above_hull_meV_per_atom": 270, "magnetic_order": "antiferromagnetic"}, "notes_on_the_results": {"notes": ["What a shell has below the lowest energy that is counted, as in the 2s bands of N, O and F, is left out, so its count can be short. That limit may run through a band here, so the marks and centres of H 1s may depend on it."]}, "run_times": {"this_property": ["Our DFT code, r²SCAN+rVV10 single point with density of states (54 atoms, 4×4×4 k-mesh, 9×9×9 k-mesh for the density of states, spin-polarised): 24 min on 16 vCPUs (AMD EPYC)."]}}